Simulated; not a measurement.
{"formula": "CsTlHg2Cl6", "space_group": "C2/c", "property": "electric field gradients and quadrupole couplings", "method": {"name": "r²SCAN+rVV10", "program": "dft", "known_error": "These runs use's own PAW data, which differ from the ground state's."}, "notes": ["The gradients are for atoms at rest. Vzz is the tensor's principal value of largest size. A coupling is the size of eQVzz/h, for the isotope's tabulated quadrupole moment Q (Stone, IAEA, INDC(NDS)-0833, 2021). A site's number counts its element's sites in the structure's order.", "Spin–orbit coupling is left out, which can move the gradients at and beside Tl and Hg. In our tests it moved some heavy elements' by next to nothing, and Bi's in Bi₂Se₃ by over half.", "We haven't compared a gradient at Tl and Hg with measurement, so the known error doesn't cover it.", "The remaining notes are on the crystal's structure and ground state.", "Without spin–orbit coupling, the gap in r²SCAN+rVV10 of a halide of Tl or Pb is typically about 10% too narrow."], "caution": "The crystal's structure or ground state is in some doubt; see the notes after the results.", "structure": {"cell": {"a": 15.084, "b": 11.717, "c": 7.288, "beta": 102.33}, "sites": [["Cs", "4e", 0, 0.1818, 0.25], ["Tl", "4e", 0, 0.5416, 0.25], ["Hg", "8f", 0.24, 0.4052, 0.1822], ["Cl", "8f", 0.1342, 0.0211, 0.6046], ["Cl", "8f", 0.1355, 0.2867, -0.0217], ["Cl", "8f", 0.1505, 0.3945, 0.5076]], "relaxed_in": "r²SCAN+rVV10", "starting_structure": "a calculated one from the Alexandria database"}, "values": {"sites": {"Cs": {"Vzz_1e21_V_per_m2": -4.31, "asymmetry": 0.07, "isotope": "133Cs", "quadrupole_coupling_size_MHz": 0.357, "highest_NQR_line_MHz": 0.077}, "Tl": {"Vzz_1e21_V_per_m2": -10.4, "asymmetry": 0.25}, "Hg": {"Vzz_1e21_V_per_m2": -45.6, "asymmetry": 0.14, "Vzz_axis": "towards a neighbouring Cl", "isotope": "201Hg", "quadrupole_coupling_size_MHz": 426, "highest_NQR_line_MHz": 214}, "Cl1": {"Vzz_1e21_V_per_m2": 21.5, "asymmetry": 0.09, "isotope": "35Cl", "quadrupole_coupling_size_MHz": 42.4, "highest_NQR_line_MHz": 21.3}, "Cl2": {"Vzz_1e21_V_per_m2": 19.7, "asymmetry": 0.18, "isotope": "35Cl", "quadrupole_coupling_size_MHz": 38.8, "highest_NQR_line_MHz": 19.5}, "Cl3": {"Vzz_1e21_V_per_m2": -4.29, "asymmetry": 0.67, "isotope": "35Cl", "quadrupole_coupling_size_MHz": 8.48, "highest_NQR_line_MHz": 4.54}}}, "ground_state": {"method": "r²SCAN+rVV10", "program": "dft", "energy_above_hull_meV_per_atom": 67, "magnetic_order": "none"}, "notes_on_the_results": {"notes": ["Among the atoms of Hg, Vzz lies along 2 different directions.", "The remaining notes are on the crystal's structure and ground state.", "The crystal's relaxation moved far from the starting structure."]}, "run_times": {"this_property": ["r²SCAN+rVV10 single point with electric field gradients (20 atoms, 75 k-points): 23 s on 4 vCPUs (Intel Xeon)."]}}